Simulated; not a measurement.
{"formula": "BaMgAs2", "space_group": "Fmm2", "property": "orbital make-up of the electronic states", "method": {"name": "r²SCAN+rVV10, with Löwdin's projections of the states", "program": "our DFT code", "known_error": "In our tests on 61 crystals, our DFT code and VASP agreed within 0.05 eV on a centre and 1 point on a share nine times in ten, but another choice of orbitals often changes a share by 10 to 60% of itself, and typically moves a centre by 0.1 eV, or by 0.3 for an early metal's d and 0.7 for a metal's p."}, "notes": ["Our DFT code projects the states on free atoms' orbitals, made orthogonal by Löwdin's method, and our own script averages over energy, so counts and shares are approximate.", "A shell's centre is the mean energy of the middle 80% of its filled states, over all its element's atoms, and its marks are the means around their 10% and 90% points. Its count includes its share of the bonds, so a formally empty shell has one too.", "Energies are from the Fermi level, and states are counted down to −17 eV. A shell may have gaps between its marks, so its centre is a mean and needn't be a level. Weight in a distant band can pull a mark far out, and the centre too.", "Densities of states are of both spins, and are converged to about 5%, except beside narrow peaks and in dips. Those at the Fermi level are averaged over about 0.1 eV, so beside a steep edge they take in its tail.", "The rest of the states lies in shells that aren't named, such as most elements' outer s, or in no orbital, as between the atoms. Most metals' empty p shells aren't projected on, so their neighbours' counts and shares take in part of that weight.", "The empty d shell of Ba is projected on for the shares, and not for the counts.", "The d shell of Ba is wide enough to take in part of the neighbours' states, so its weight at the Fermi level can be too high.", "These states are calculated without spin–orbit coupling, which would split Ba 5p."], "caution": "The crystal's structure or ground state is in some doubt; see the notes after the results.", "values": {"filled_shells": {"Ba 5p": {"electrons_per_atom": 6.0, "centre_eV": -13.47, "lower_mark_eV": -13.8, "upper_mark_eV": -12.6}, "As 4s": {"electrons_per_atom": 1.8, "centre_eV": -10.34, "lower_mark_eV": -12.1, "upper_mark_eV": -7.1}, "As 4p": {"electrons_per_atom": 4.4, "centre_eV": -2.35, "lower_mark_eV": -4.7, "upper_mark_eV": -0.9}}, "states_at_the_fermi_level_per_eV_per_atom": 0.034, "mean_states_per_eV_per_atom_in_ranges_from_the_fermi_level": {"−1.5 to 0 eV": 0.4, "−0.3 to 0 eV": 0.18, "0 to 0.3 eV": 0.033, "0 to 1.5 eV": 0.12}, "shares_at_the_fermi_level_percent": {"As 4p": 61, "Ba 5d": 36, "As 4s": 1, "the rest": 2}, "states_at_the_fermi_level_per_eV_per_atom_of_its_element": {"Ba 5d": 0.05, "As 4s": 0.001, "As 4p": 0.041}}, "structure": {"cell": {"a": 6.14, "b": 23.545, "c": 5.978}, "sites": [["Ba", "8c", 0, 0.1093, 0], ["Mg", "8b", 0.25, 0.25, 0.2486], ["As", "8c", 0, 0.1831, 0.4985], ["As", "8d", 0.2015, 0, 0.2871]], "relaxed_in": "r²SCAN+rVV10", "starting_structure": "a calculated one from the Alexandria database"}, "ground_state": {"method": "r²SCAN+rVV10", "program": "our DFT code", "energy_above_hull_meV_per_atom": 43, "magnetic_order": "none"}, "notes_on_the_results": {"notes": ["Within 1.5 eV of the Fermi level the density of states, per eV and atom and averaged over about 0.1 eV, is highest (0.81) at the lower end of that range. Within 1.5 eV of the Fermi level it is lowest (0.009) at +0.05 eV.", "The remaining notes are on the crystal's structure and ground state.", "The ground state's bands, in r²SCAN+rVV10, touch or overlap only slightly, and that functional can close a real gap."]}, "run_times": {"this_property": ["Our DFT code, r²SCAN+rVV10 single point with density of states, 2 runs (8 atoms, 7×7×7 k-mesh, 16×16×16 k-mesh for the density of states): 71 to 74 s each on 16 vCPUs (AMD EPYC).", "Of these, the runs added for the analysis of the shells (methods run: r²SCAN+rVV10) used 20 vCPU-minutes.", "Of these, the runs added for the analysis of the Fermi level (methods run: r²SCAN+rVV10) used 19 vCPU-minutes.", "A calculation may also rest on runs that weren't added for it."]}}